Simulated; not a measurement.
{"formula": "La2FeCo3Si4", "space_group": "P-4m2", "property": "relaxed structure and formation energy", "method": {"name": "r²SCAN", "program": "dft", "known_error": "On magnetic metals in our tests, it missed measured formation enthalpies by 0.08 eV per atom and volumes by 2% on average. Its competing phases and elements may have used any of our builds. Put on one zero, their energies agreed within 0.13 meV per atom in nine of ten, but about one magnetic run in fifty ended in another state."}, "notes": ["A learned potential took the relaxation's first steps, and DFT finished it. No distortion of lower symmetry was looked for, except any that an order of spins or orbitals brings, so the crystal may be unstable against one.", "The hull is built from a list of measured and predicted phases of these elements, in the same method. Most of those were relaxed by a learned potential and then loosely by DFT, which in a few left the potential's cell as it was.", "In our tests the cohesive energies of 22 transition metals missed by 0.4 eV per atom on average, and a compound carries its elements' errors in proportion.", "The states at the Fermi level are averaged over about 0.1 eV.", "A label such as Co1 counts that element's sites, in the structure's order.", "Our list of phases has no other structure of this formula, so none was compared.", "r²SCAN puts the magnetic metals Cr, Fe and Co too low in energy beside many of their compounds, so one that has been made can seem unstable, most of all where that element is among its competing phases. In our tests, the formation energies of CoSb, Co₂P, Zr₂Co, HfCo₂, FeGe, FeSi and Cr₃Si lay about 0.1 to 0.2 eV per atom above measured ones, but those of Pt's alloys with Cr or Fe (CrPt₃, FePt, FePt₃ and Fe₃Pt) lay about as far below.", "r²SCAN can give a metal moments that are too large, or that the real one lacks, and can choose the wrong order."], "caution": "Some of these results are doubtful; see the notes after them.", "values": {"formation_energy_eV_per_atom": -0.603, "energy_above_hull_meV_per_atom": 18, "cohesive_energy_eV_per_atom": 5.14, "band_gap_eV": 0.0, "states_at_fermi_level_per_eV_per_atom": 0.55, "unenhanced_sommerfeld_coefficient_mJ_per_K2_per_mol_of_atoms": 1.3, "density_g_per_cm3": 6.3, "volume_Å3_per_atom": 16.4, "magnetic_order": "antiferromagnetic", "kind_of_order_is_decided_in_this_method": false, "net_moment_μB_per_formula_unit": 0.0, "dimensions_of_bonding": 3, "is_polar": false, "nearest_neighbours_Å": {"Co–Si": 2.3, "Fe–Si": 2.31, "La–Si": 3.18}, "neighbours": {"La": "8 Si (4 at 3.18 and 4 at 3.19 Å), 6 Co (4 at 3.20 and 2 at 3.24 Å) and 2 Fe at 3.24 Å [2 more Si at 3.56 to 3.65 Å]", "Fe": "4 Si at 2.31 Å, 4 Co at 2.86 Å and 4 La at 3.24 Å", "Co1": "4 Si at 2.31 Å, 4 Fe at 2.86 Å and 4 La at 3.24 Å", "Co2 and Co3": "4 Si at 2.30 Å, 4 Co at 2.86 Å and 4 La at 3.20 Å", "Si1": "4 Co at 2.30 Å, 1 Si at 2.80 Å and 4 La at 3.18 Å [1 more La at 3.56 Å]", "Si2": "2 Fe at 2.31 Å, 2 Co at 2.31 Å, 1 Si at 2.80 Å and 4 La at 3.19 Å [1 more La at 3.65 Å]"}, "lowest_mixture_of_other_formulas": [{"formula": "LaCo2Si2", "space_group": "I4/mmm", "share_of_atoms": 0.667, "formation_energy_eV_per_atom": -0.653, "structure_is_from": "the Materials Project"}, {"formula": "LaFe3Si2", "space_group": "P6_3/mmc", "share_of_atoms": 0.2, "formation_energy_eV_per_atom": -0.456, "structure_is_from": "Alexandria"}, {"formula": "LaCoSi2", "space_group": "R-3m", "share_of_atoms": 0.133, "formation_energy_eV_per_atom": -0.705, "structure_is_from": "Alexandria"}], "energy_above_that_mixture_meV_per_atom": 18}, "structure": {"cell": {"a": 4.047, "c": 10.016}, "sites": [["La", "2g", 0, 0.5, 0.2526], ["Fe", "1a", 0, 0, 0], ["Co", "1b", 0.5, 0.5, 0], ["Co", "1c", 0.5, 0.5, 0.5], ["Co", "1d", 0, 0, 0.5], ["Si", "2g", 0, 0.5, 0.6082], ["Si", "2g", 0, 0.5, 0.888]], "relaxed_in": "r²SCAN", "before_relaxation": {"source": "a guess, made by putting other elements into another crystal's structure, and relaxing or resizing it with learned potentials", "space_group": "P-4m2", "cell": {"a": 4.005, "c": 10.087}, "sites": [["La", "2g", 0, 0.5, 0.2491], ["Fe", "1a", 0, 0, 0], ["Co", "1b", 0.5, 0.5, 0], ["Co", "1c", 0.5, 0.5, 0.5], ["Co", "1d", 0, 0, 0.5], ["Si", "2g", 0, 0.5, 0.6058], ["Si", "2g", 0, 0.5, 0.8939]]}}, "notes_on_the_results": {"notes": ["The formation energy is relative to double hcp La, ferromagnetic bcc Fe, ferromagnetic fcc Co (lower in r²SCAN than its usual form) and diamond Si.", "The relaxed crystal is itself among the listed phases, one built by analogy with a form of Nd₂FeCo₃Si₄.", "The magnetic order is undecided, since the lowest states are too close to rank with confidence.", "In its magnetic order, a distortion strains the crystal by up to 0.8%, which is averaged out in the structure that is given."]}, "run_times": {"relaxation_and_ground_state": ["The learned potential PET-OMat, first guess at the structure, which DFT may not use (10 atoms): 10 s on 4 vCPUs (AMD EPYC).", "r²SCAN single point (10 atoms, 64 k-points, spin-polarised): 2.4 min on 4 vCPUs (AMD EPYC).", "r²SCAN relaxation, 10 runs: from 15 s (10 atoms, 256 k-points, 6 steps) to 2.7 min (20 atoms, 120 k-points, spin-polarised, 4 steps) on 16 vCPUs (AMD EPYC), summing to 10 min.", "r²SCAN single point, 16 runs (10 atoms, light settings): from 13 s (294 k-points) to 35 s (294 k-points, spin-polarised) on 4 vCPUs (AMD EPYC), summing to 7.6 min.", "r²SCAN single point, 30 runs (spin-polarised): from 16 s (20 atoms, 150 k-points, light settings) to 44 s (20 atoms, 288 k-points) on 16 vCPUs (AMD EPYC), summing to 12 min.", "r²SCAN relaxation, with its SCF unconverged (10 atoms, 196 k-points, spin-polarised, 4 steps): 2.3 min on 16 vCPUs (AMD EPYC).", "r²SCAN relaxation (10 atoms, 196 k-points, spin-polarised, 12 steps): 8.2 min on 16 vCPUs (AMD EPYC).", "r²SCAN single point with band energies (20 atoms, 288 k-points, bands at 150 k-points, spin-polarised): 93 s on 16 vCPUs (AMD EPYC).", "Together these used 9.9 vCPU-hours."]}}